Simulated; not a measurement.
{"material": "amorphous Ge₂₃Te₄₂.₄Se₃₄.₆", "family": "chalcogenide glasses", "design": {"Ge": 23, "As": 0, "Sb": 0, "Si": 0, "Ga": 0, "chalcogens": {"Te": 55, "Se": 45}}, "nominal_atomic_percent": {"Ge": 23, "Te": 42.35, "Se": 34.65}, "method": "A learned potential (a NEP fitted to r²SCAN-D3) cooled 16 melts of about 400 atoms from 1400 K at 0.5 K/ps in LAMMPS. The melts were cooled under 0.1 GPa, which was then released. The densities and neighbours are the potential's, at 300 K, over the 16 that stayed amorphous. The mean coordination counts an atom's neighbours, which lie within 1.18 times the sum of the covalent radii. The neighbours are counted in the same way. The rest are means over small cells, which the potential quenched faster. r²SCAN-D3 in the DFT code relaxed the atoms without spin, in a cell whose volume the potential had set, and HSE06 was run on the result. A gap lies between a cell's highest filled and lowest empty levels at Γ. The gap without tail states leaves about four orbitals per hundred atoms out of each band. The formation energy is from the elements' crystals, with no correction. The quench is many orders of magnitude faster than any real melt's, and the glass has no hydrogen or pores, so a deposited film may be denser or lighter. This composition may crystallise or unmix when it is really melted. In tests r²SCAN-D3 lowered the potential's resting cells by 20 to 75 meV/atom, so the potential's structures are approximate.", "check_against_measurements": {"summary": "This method's density was compared with 44 bulk chalcogenide glasses. It was 5% low on average and 12% low at worst, and a change between any two was off by 4.4% (root mean square). Between like glasses of one series it did no better than keeping the volume of an atom constant. The error follows the composition, for a reason that is unchecked. Ge–As–Se glasses with at most 25% Ge and at least 60% Se were 6 to 10% too light and GeS₂ 12%, while selenides with 33 to 40% Ge were within 2%, glasses with Ga within about 3%, and tellurides 0 to 5% too light. The number density is the same quantity over the known mean mass, so it has the same errors. No deposited film was compared, and nor was any gap, formation energy or coordination number.", "properties": {"density": {"bar": "met", "least_change_taken_as_resolved": "13%"}, "number density": {"bar": "met", "least_change_taken_as_resolved": "13%"}}}, "density_g_per_cm3": {"mean": 4.752, "standard_error": 0.012}, "atoms_per_nm3": {"mean": 29.169, "standard_error": 0.074}, "mean_coordination": {"mean": 2.524, "standard_error": 0.005}, "formation_energy_ev_per_atom": {"mean": -0.044, "standard_error": 0.005}, "r2scan_gap_ev": {"mean": 0.745, "standard_error": 0.041}, "r2scan_gap_without_tail_states_ev": {"mean": 1.229, "standard_error": 0.031}, "hse06_gap_ev": {"mean": 1.129, "standard_error": 0.062}, "hse06_gap_without_tail_states_ev": {"mean": 1.672, "standard_error": 0.035}, "each_glass_density_g_per_cm3": [4.736, 4.666, 4.751, 4.713, 4.816, 4.697, 4.72, 4.78, 4.802, 4.679, 4.776, 4.784, 4.83, 4.76, 4.77, 4.752], "neighbours": {"Ge": {"Ge": {"number": 0.072, "distance_angstrom": 2.519}, "Se": {"number": 2.695, "distance_angstrom": 2.397}, "Te": {"number": 1.208, "distance_angstrom": 2.639}}, "Se": {"Ge": {"number": 1.789, "distance_angstrom": 2.397}, "Se": {"number": 0.009, "distance_angstrom": 2.402}, "Te": {"number": 0.221, "distance_angstrom": 2.599}}, "Te": {"Ge": {"number": 0.656, "distance_angstrom": 2.639}, "Se": {"number": 0.181, "distance_angstrom": 2.599}, "Te": {"number": 1.313, "distance_angstrom": 2.834}}}, "small_cells": {"asked": 6, "relaxed": 6, "with_hse06": 6, "whose_relaxation_ended_early": 0, "with_crystalline_order": 0}, "run_times": ["a learned potential's quench at 0.5 K/ps in LAMMPS, 4 melts to a run, 4 runs (399 to 401 atoms): 4,715 to 5,118 s each on 4 vCPUs (AMD EPYC).", "a learned potential's quench of 6 small cells in LAMMPS (78 atoms): 187 s on 4 vCPUs (AMD EPYC).", "r²SCAN-D3 relaxation, 6 runs (78 to 81 atoms): 184 to 963 s each on 16 vCPUs (Intel Xeon).", "r²SCAN-D3 single point, 6 runs (78 to 81 atoms): 12 to 25 s each on 16 vCPUs (AMD EPYC, Intel Xeon).", "HSE06 single point, 6 runs (78 to 81 atoms): 45 to 85 s each on 16 vCPUs (Intel Xeon)."]}